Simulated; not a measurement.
{"formula": "Ag3Au12Sb", "space_group": "P4/mmm", "property": "electric field gradients and quadrupole couplings", "method": {"name": "r²SCAN", "program": "dft", "known_error": "These runs use's own PAW data, which differ from the ground state's."}, "notes": ["The gradients are for atoms at rest. Vzz is the tensor's principal value of largest size. A coupling is the size of eQVzz/h, for the isotope's tabulated quadrupole moment Q (Stone, IAEA, INDC(NDS)-0833, 2021). A site's number counts its element's sites in the structure's order.", "Spin–orbit coupling is left out, which can move the gradients at and beside Au and Sb. In our tests it moved some heavy elements' by next to nothing, and Bi's in Bi₂Se₃ by over half."], "caution": "Some of these results are doubtful; see the notes after them.", "values": {"sites": {"Ag1": {"Vzz_1e21_V_per_m2": 0.09, "asymmetry": 0.0}, "Ag2": {"Vzz_1e21_V_per_m2": 0.14, "asymmetry": 0.0}, "Au1": {"Vzz_1e21_V_per_m2": -4.44, "asymmetry": 0.0, "Vzz_axis": "along c", "isotope": "197Au", "quadrupole_coupling_size_MHz": 58.7, "highest_NQR_line_MHz": 29.3}, "Au2": {"Vzz_1e21_V_per_m2": -4.21, "asymmetry": 0.0, "Vzz_axis": "along c", "isotope": "197Au", "quadrupole_coupling_size_MHz": 55.6, "highest_NQR_line_MHz": 27.8}, "Au3": {"Vzz_1e21_V_per_m2": -4.41, "asymmetry": 0.0, "Vzz_axis": "along c", "isotope": "197Au", "quadrupole_coupling_size_MHz": 58.3, "highest_NQR_line_MHz": 29.2}, "Au4": {"Vzz_1e21_V_per_m2": -5.04, "asymmetry": 0.22, "Vzz_axis": "at right angles to c", "isotope": "197Au", "quadrupole_coupling_size_MHz": 66.7, "highest_NQR_line_MHz": 33.6}, "Au5": {"Vzz_1e21_V_per_m2": -5.26, "asymmetry": 0.14, "Vzz_axis": "at right angles to c", "isotope": "197Au", "quadrupole_coupling_size_MHz": 69.5, "highest_NQR_line_MHz": 34.9}, "Sb": {"Vzz_1e21_V_per_m2": 8.59, "asymmetry": 0.0, "isotope": "121Sb", "quadrupole_coupling_size_MHz": 113, "highest_NQR_line_MHz": 33.8}}}, "structure": {"cell": {"a": 4.148, "c": 16.694}, "sites": [["Ag", "1a", 0, 0, 0], ["Ag", "2g", 0, 0, 0.2434], ["Au", "1c", 0.5, 0.5, 0], ["Au", "1d", 0.5, 0.5, 0.5], ["Au", "2h", 0.5, 0.5, 0.2428], ["Au", "4i", 0, 0.5, 0.1213], ["Au", "4i", 0, 0.5, 0.3655], ["Sb", "1b", 0, 0, 0.5]], "relaxed_in": "r²SCAN", "starting_structure": "a calculated one from the Alexandria database"}, "ground_state": {"method": "r²SCAN", "program": "dft", "energy_above_hull_meV_per_atom": 40, "magnetic_order": "none"}, "notes_on_the_results": {"notes": ["At Au4, a coarser mesh of k-points changes the gradient by 9%.", "At Au5, a coarser mesh of k-points changes the gradient by 8%.", "By Löwdin's projections in the DFT code, Au1's d orbitals hold 9.78 electrons, and dxy + dx²−y² − (dxz + dyz)/2 − dz² is +0.01, with z along the axis of Vzz; Au4's d orbitals hold 9.79 electrons, and dxy + dx²−y² − (dxz + dyz)/2 − dz² is +0.01, with z along the axis of Vzz; Au5's d orbitals hold 9.77 electrons, and dxy + dx²−y² − (dxz + dyz)/2 − dz² is −0.01, with z along the axis of Vzz. These counts move charge from anions to cations, so they compare only between sites with like neighbours, and to about 0.03 electron. A positive imbalance makes Vzz more positive, but uneven p orbitals, which aren't counted, often outweigh it.", "The gradient at Au1, Au2, Au3, Au4 and Au5 is less sure than the known error says. Those of linear gold(I) were 11 to 38% too small, and those of square-planar gold(III) up to 1.9 mm/s off, most of all where the measured one is near zero.", "At Ag1, Ag2 and Sb, a coarser mesh of k-points may change the gradient by up to a quarter, or by 0.04 × 10²¹ V/m² where it is small."]}, "run_times": {"this_property": ["r²SCAN single point with electric field gradients (16 atoms, 676 k-points): 2.0 min on 4 vCPUs (Intel Xeon).", "r²SCAN single point with electric field gradients on a coarser k-mesh as a check (16 atoms, 288 k-points): 54 s on 4 vCPUs (Intel Xeon).", "r²SCAN single point (16 atoms, 768 k-points): 89 s on 16 vCPUs (Intel Xeon).", "Together these used 35 vCPU-minutes."]}}